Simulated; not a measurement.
{"step": "Me-amd* + CH3CH2OH* → HMe-amd* + CH3CH2O*", "abbreviations": {"HMe-amd": "N,N'-dimethylacetamidine, C4H10N2", "Me-amd": "N,N'-dimethylacetamidinate, C4H9N2"}, "face": "Co(0001)", "about": "Part of a network of reactions for the thermal atomic layer deposition of Co on itself. The slab was cut from the crystal at rev-vdW-DF2's lattice (a = 2.478, c = 4.003 Å), and is 6.0 Å thick, with its lowest 50% of atoms held. It's a magnet in rev-vdW-DF2, with up to 1.7 μB on an atom, and the learned potentials that proposed its structures take no spin. In rev-vdW-DF2's tests of this slab with Cl, CO and an adatom, a finer k-mesh than the energies' moved an energy of adsorption by up to 0.02 eV (1.2%), a wider cell (where the site was the same) by 0.01 eV (0.7%), and more held layers by 0.02 eV (0.9%), where the percentages are of those energies' mean size. r²SCAN+rVV10 makes the clean slab a stronger magnet than rev-vdW-DF2 does (1.80 μB an atom against 1.67), and can stand apart on it: counted from CH₄ and H₂, it puts a C atom 0.67 eV higher, against at most 0.13 on the pure metals without spin.", "method": "Plane-wave PAW DFT in our DFT code. rev-vdW-DF2 made the structures and vibrations, from starts that learned potentials proposed, and r²SCAN+rVV10, optB88-vdW and RPBE are single points on those structures. optB88-vdW is close kin to rev-vdW-DF2, so their agreement shows little, and RPBE has no dispersion, so it binds large fragments too weakly. A star marks what is adsorbed. Each fragment is alone in its cell on a clean face, where a film that grows is crowded and rough. Energies are electronic, with no zero-point energy unless they say so. The slab is Co64, with its lowest 32 atoms held, in a cell of 0.85 nm² by 25 Å, with a dipole correction. Its k-mesh is 2×2 shifted for structures and 3×3 shifted for energies, which are extrapolated from a Gaussian smearing of 0.2 eV. Each energy had a search for lower electronic states. rev-vdW-DF2's also tested for a magnet, and the other methods have spin only where it found one. Wavenumbers are with the slab held still, so by the reduced mass the stretch of a bond to one of its atoms is too low, by up to about half where that atom is much the lighter. Reactants and products are each at their lowest found, and apart, from runs that aren't among those timed here. Atoms count as bonded within 1.22 times the sum of their covalent radii plus 0.1 Å, and hollows of different stacking aren't told apart.", "search": "The learned potential PET-MAD began 18 scans and 40 guesses with the bonds half made, and refined the lowest, which it also tried at 24 other places. Another learned potential climbed from 32 copies of the lowest tops. DFT tried 4 of the lowest paths, and a lower one may exist. Moves between sites and conformers are taken to be faster than the step. One calculator jumped between all these structures, which is the likely cause of any warning on its trajectory's energy.", "known_errors": ["Against 15 barriers of small molecules on Ru, Rh, Ir and NiAl, derived from measurements (three are those of functionals that match molecular beams, one of them RPBE), the mean absolute error was 0.41 eV (46% of the mean size) in rev-vdW-DF2, 0.50 (55%) in r²SCAN+rVV10, 0.35 (39%) in optB88-vdW and 0.16 (18%) in RPBE. On average rev-vdW-DF2 put the 7 from the gas 0.56 eV (77%) too low, the 5 splittings on the surface 0.29 eV (31%) too low and the 3 recombinations 0.28 eV (22%) too high. In rev-vdW-DF2, 29 differences between them of over 0.2 eV (0.87 on average) were 58% off, and 86% had the right sign. So rev-vdW-DF2 missed our pass mark (0.2 eV and 25%, with differences under 50% off and 85% right in sign). RPBE met it. Trends between faces are barely tested. No measured case had a halogen, a precursor or a large ligand, or was on Mo or a silicide.", "A random 162 steps were searched again on PET-MAD alone, about three times as hard and from another seed. In rev-vdW-DF2 its top was over 0.1 eV lower (about 14% of a typical barrier) in 24, and that much higher in 11. Only 10 of the lower ones were converged saddles that lead to the products, and those were at most 0.5 eV lower.", "As a test of the program alone, VASP made r²SCAN+rVV10 single points on the same structures for 1099 steps of smaller fragments without spin. Its barriers differed from our DFT code's by a mean 0.004 eV (0.6% of their mean size), and by at most 0.03."], "outcome": "The top is a saddle that was converged on DFT's forces, with a negative curvature along its mode. DFT relaxations from its two sides gave the structures before and after it. Those could stop at 0.05 eV/Å, so either may be a shelf and no true minimum.", "top_above_the_reactants_eV": {"rev-vdW-DF2": 0.1, "r²SCAN+rVV10": 0.15, "optB88-vdW": 0.07, "RPBE": 0.35, "range": "0.28 eV, 167% of their mean size (0.08 eV without RPBE)"}, "reaction_energy_eV": {"rev-vdW-DF2": -0.44, "r²SCAN+rVV10": -0.59, "optB88-vdW": -0.39, "RPBE": -0.02, "range": "0.57 eV, 158% of their mean size (0.20 eV without RPBE)", "signs": "too near zero to tell"}, "rates": {"about": "By transition-state theory, at kT/h over the highest in free energy of the top and the two sides, with no tunnelling, diffusion or count of equivalent paths. Where two fragments meet, a constant is per site, and is to be multiplied by both coverages. The adsorbate's atoms vibrate harmonically on a rigid slab, with imaginary modes and those under 50 cm⁻¹ raised to that, which understates the entropy of what is loosely bound.", "°C": [200, 300, 400], "forward": {"rev-vdW-DF2_zero_point_change_to_the_top_eV": -0.09, "rev-vdW-DF2_prefactor_over_the_top_at_300_°C_per_s": "3.5e+11", "log10_rate_constant_per_s": {"rev-vdW-DF2": [11.5, 11.5, 11.5], "r²SCAN+rVV10": [11.0, 11.1, 11.1], "optB88-vdW": [11.9, 11.8, 11.7], "RPBE": [8.9, 9.3, 9.6], "range": [3.0, 2.5, 2.1], "range_without_RPBE": [0.9, 0.7, 0.6]}}, "backward": {"rev-vdW-DF2_zero_point_change_to_the_top_eV": -0.13, "rev-vdW-DF2_prefactor_over_the_top_at_300_°C_per_s": "1.7e+13", "log10_rate_constant_per_s": {"rev-vdW-DF2": [8.8, 9.6, 10.2], "r²SCAN+rVV10": [6.7, 7.9, 8.7], "optB88-vdW": [9.7, 10.4, 10.8], "RPBE": [10.7, 11.2, 11.5], "range": [4.0, 3.3, 2.8], "range_without_RPBE": [3.0, 2.5, 2.1]}}}, "in_rev-vdW-DF2": {"apart": {"Me-amd*": "N to 2 Co; N to 1 Co", "CH3CH2OH*": "O to 1 Co", "CH3CH2O*": "O to 3 Co", "HMe-amd*": "N to 2 Co; C to 1 Co; N to 1 Co"}, "along_the_path": {"before": {"eV_against_the_top_on_the_structures_mesh": -0.01, "parting_O23–H24_Å": 1.05, "forming_N5–H24_Å": 1.54, "bonded": "N to 1 Co (×2); O to 2 Co"}, "top": {"eV_against_the_top_on_the_structures_mesh": 0.0, "parting_O23–H24_Å": 1.16, "forming_N5–H24_Å": 1.33, "bonded": "N to 1 Co (×2); O to 2 Co"}, "after": {"eV_against_the_top_on_the_structures_mesh": -0.09, "parting_O23–H24_Å": 1.56, "forming_N5–H24_Å": 1.07, "bonded": "N to 1 Co (×2); O to 2 Co"}}, "at_the_top": {"bonds_to_the_slab_Å": {"N5–Co(s)": [2.1], "N11–Co(s)": [1.99], "O23–Co(s)": [2.12, 2.13]}, "own_bonds_Å": {"C1–N5": 1.47, "N5–C6": 1.37, "C6–C7": 1.51, "C6–N11": 1.32, "N11–C12": 1.47, "C16–C20": 1.52, "C20–O23": 1.45, "N5–H24": 1.33, "O23–H24": 1.16}, "bader_charge_e": -0.58, "bader_charges_e": {"C1": 0.3, "N5": -1.11, "C6": 0.97, "C7": 0.01, "N11": -1.11, "C12": 0.31, "C16": 0.02, "C20": 0.46, "O23": -1.11}, "work_function_eV": {"clean": 5.21, "with_it": 3.24}, "d_band_centre_of_the_bonded_atoms_when_clean_eV": -1.39, "moment_of_the_cell_μB": {"clean": 106.89, "with_it": 106.54}, "largest_move_of_a_slab_atom_Å": 0.15, "wavenumbers_cm-1": "469i 53 69 73 82 103 114 128 140 160 187 203 213 223 243 258 280 335 360 416 465 506 521 557 646 775 799 863 957 997 1006 1016 1072 1074 1083 1096 1114 1123 1130 1249 1302 1331 1346 1351 1355 1371 1398 1403 1417 1421 1424 1426 1431 1440 1446 1454 1484 1556 2879 2879 2883 2922 2925 2938 2940 2947 2958 2958 2990 2999 3005 3060", "structure_Å": "C1 0.00 0.00 2.90; H2 -0.81 0.74 2.78; H3 0.91 0.44 2.45; H4 0.19 -0.16 3.97; N5 -0.29 -1.25 2.18; C6 -1.22 -2.10 2.74; C7 -1.88 -1.72 4.04; H8 -1.21 -1.84 4.90; H9 -2.17 -0.66 4.00; H10 -2.78 -2.31 4.22; N11 -1.50 -3.22 2.12; C12 -2.24 -4.26 2.86; H13 -2.05 -5.23 2.38; H14 -3.33 -4.08 2.82; H15 -1.91 -4.33 3.91; C16 1.93 -4.07 3.60; H17 1.72 -4.88 2.89; H18 0.97 -3.73 4.02; H19 2.55 -4.46 4.42; C20 2.64 -2.93 2.89; H21 2.85 -2.09 3.58; H22 3.61 -3.27 2.48; O23 1.86 -2.43 1.79; H24 0.86 -1.92 2.08; Co(s) -0.15 -1.22 0.09; Co(s) -1.32 -3.44 0.15; Co(s) 1.22 -3.46 0.05; Co(s) 2.43 -1.30 0.07"}}, "run_times": ["a search for a fragment's poses with the learned potential PET-MAD (79 atoms): 673 s on 16 vCPUs (Intel Xeon).", "a search for a step's saddles with the learned potential PET-MAD (88 atoms): 2,320 s on 16 vCPUs (AMD EPYC).", "rev-vdW-DF2 search for a saddle and its ends in our DFT code, with the learned potential PET-MAD choosing the steps, 2 runs (88 atoms): 966 to 5,670 s each on 16 vCPUs (Intel Xeon).", "rev-vdW-DF2 relaxation of a slab in our DFT code (64 atoms): 82 s on 16 vCPUs (Intel Xeon).", "rev-vdW-DF2 single point on a slab in our DFT code, with a search for lower electronic states, 3 runs (64 to 88 atoms): 125 to 431 s each on 16 vCPUs (AMD EPYC, Intel Xeon).", "r²SCAN+rVV10 single point on a slab in our DFT code, with a search for lower electronic states, 2 runs (64 to 88 atoms): 301 to 703 s each on 16 vCPUs (AMD EPYC, Intel Xeon).", "optB88-vdW single point on a slab in our DFT code, with a search for lower electronic states, 2 runs (64 to 88 atoms): 136 to 269 s each on 16 vCPUs (AMD EPYC).", "RPBE single point on a slab in our DFT code, with a search for lower electronic states, 2 runs (64 to 88 atoms): 103 to 589 s each on 16 vCPUs (AMD EPYC, Intel Xeon).", "searches for saddles and their ends with a learned potential, and not DFT (88 atoms): 30 s on one shared H100.", "rev-vdW-DF2 force constants of an adsorbate by finite differences in our DFT code, 4 runs (88 atoms): 898 to 1,990 s each on 16 vCPUs (AMD EPYC, Intel Xeon)."]}